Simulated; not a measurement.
{"formula": "LaRhZn11", "space_group": "C2/m", "property": "plasma frequency and Fermi velocity", "method": {"name": "r²SCAN", "program": "The DFT code and BoltzTraP2 26.3.1", "known_error": "In our tests on 28 metals, its plasma frequencies missed the measured ones by 13% in the median and were mostly too high, most of all in the magnets Fe and FeSn, at 1.7 and 2.6 times the measured."}, "notes": ["BoltzTraP2 interpolated the bands from 6280 irreducible k-points. The sums over the Fermi surface are at 300 K, without spin–orbit coupling. The plasma frequency is Drude's, unscreened. All electrons are taken to have one mean free path λ, which isn't calculated. Correlations that make electrons heavier are left out."], "structure": {"cell": {"a": 5.06, "b": 12.727, "c": 6.824, "beta": 111.38}, "sites": [["La", "2a", 0, 0, 0], ["Rh", "2c", 0, 0, 0.5], ["Zn", "2d", 0, 0.5, 0.5], ["Zn", "4e", 0.25, 0.25, 0], ["Zn", "8j", 0.1153, 0.386, 0.2283], ["Zn", "8j", 0.1605, 0.176, 0.3594]], "relaxed_in": "r²SCAN", "starting_structure": "a calculated one from the Alexandria database"}, "values": {"plasma_frequency_eV": 4.18, "rms_fermi_velocity_1e5_m_per_s": 5.83, "resistivity_times_mean_free_path_1e-16_ohm_m2": 17.7, "lowest_plasma_frequency_eV": 3.54, "highest_plasma_frequency_eV": 4.63, "resistivity_times_mean_free_path_along_best_axis_1e-16_ohm_m2": 15.5, "resistivity_times_mean_free_path_along_worst_axis_1e-16_ohm_m2": 21.5}, "ground_state": {"method": "r²SCAN", "program": "dft", "energy_above_hull_meV_per_atom": 43, "magnetic_order": "none"}, "notes_on_the_results": {"notes": ["The plasma frequency is 4.63 eV at 6° from a, 4.29 at 6° from the normal to the ab plane and 3.54 along b, with a root mean square of 4.18. On their own k-mesh, these sums have 0.31 states per eV and atom at the Fermi level.", "The resistivity times λ is 15.5 × 10⁻¹⁶ Ω m² at 3° from a, 17.1 at 3° from the normal to the ab plane and 21.5 along b, with a harmonic mean of 17.7."]}, "run_times": {"this_property": ["r²SCAN single point with band energies, 13 runs (13 atoms, 240 k-points): from 12 s (bands at 320 k-points) to 42 s (bands at 1,570 k-points) on 16 vCPUs, summing to 6.0 min.", "BoltzTraP2, band interpolation and Boltzmann transport, 4 runs (13 atoms, 7 bands): from 5 s (318 irreducible k-points) to 33 s (2,215 irreducible k-points) on 4 vCPUs (AMD EPYC), summing to 51 s.", "BoltzTraP2, band interpolation and Boltzmann transport (13 atoms, 7 bands, 6,280 irreducible k-points): 95 s on 32 vCPUs (Intel Xeon).", "Together these used 2.5 vCPU-hours."]}}